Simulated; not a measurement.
{"formula": "CuAlO2", "space_group": "P6_3/mmc", "property": "point defect", "of": {"defect": "Mg on Cu's site"}, "method": {"name": "HSE06 supercell at one k-point, with the atoms held where r²SCAN left them after a search in PBEsol, and corrected for its size", "program": "VASP 6.6.1, with our DFT code for the band gap and the permittivities, and pydefect 0.10.1 for the correction", "known_error": "Twenty donors' levels were 0.13 eV from measured ones on average, but the eight deeper than 0.1 eV were 0.3 off and the worst 1.2."}, "notes": ["Charges from +1 to −1 were calculated, in a supercell of 96 atoms whose images lie 9.9 Å apart. There, at one mean-value k-point, away from Γ, VASP relaxed seven defect structures with PBEsol, and then, with r²SCAN, the best at each charge that the defect held. A relaxation stops, often at its first step in the second functional, once it is predicted to gain under 4 meV more in the first or 8 meV in the second, and that gain is counted. One that runs out of steps may have up to 50 meV left. The size correction (after Kumagai and Oba) uses a static permittivity of 6.7 to 10.2 by axis.", "Only the nearest neighbours are listed, so longer bonds may be left out.", "The remaining notes are on the crystal's structure and ground state.", "r²SCAN puts Cu's and Ag's filled d levels too high, so such a compound's gap is typically 0.8 to 1.5 eV too narrow, and can close."], "caution": "Some of these results are doubtful; see the notes after them.", "values": {"host_band_gap_eV": 3.49, "stable_charges": [1, 0, -1], "transition_levels": [{"charges": "+1/0", "above_valence_band_eV": 2.52, "below_conduction_band_eV": 0.97}, {"charges": "0/-1", "above_valence_band_eV": 3.24, "below_conduction_band_eV": 0.25}]}, "structure": {"cell": {"a": 2.845, "c": 11.295}, "sites": [["Cu", "2c", "1/3", "2/3", 0.25], ["Al", "2a", 0, 0, 0], ["O", "4f", "1/3", "2/3", 0.0853]], "relaxed_in": "r²SCAN", "starting_structure": "a measured one from the Crystallography Open Database"}, "ground_state": {"method": "r²SCAN", "program": "our DFT code", "energy_above_hull_meV_per_atom": 0, "magnetic_order": "none"}, "notes_on_the_results": {"notes": ["VASP then ran HSE06 on three of the defect's structures and on the perfect cell, with the atoms held. Those are the states that were stable in r²SCAN or might become so, and the hybrid hasn't tested any other charge. The valence-band top is the perfect cell's highest level, moved by r²SCAN's step from its k-point to the true top, and the gap of 3.5 eV is HSE06's by our DFT code.", "As the Fermi level rises through the gap, the defect's charge goes from +1 to 0, then −1. (+1/0) lies 2.52 eV above the valence-band top and 0.97 eV below the conduction-band bottom. (0/−1) lies 3.24 eV above the valence-band top and 0.25 eV below the conduction-band bottom.", "Counting from the valence-band top, the study from r²SCAN's energies, in the same gap, has (+1/0) at 2.58 eV; (0/−1) at 3.23 eV.", "At a charge of +1, it has 2 O at 1.88 Å, where Cu had 2 O at 1.86 Å. At a charge of 0, with one unpaired electron and 62% of the atoms' spin on one Mg and six Cu, it has 2 O at 1.92 Å, where Cu had 2 O at 1.86 Å. At a charge of −1, it has 2 O at 1.96 Å, where Cu had 2 O at 1.86 Å.", "HSE06 often makes so wide a gap too narrow, by a few tenths of an eV or, in the widest, by over 2 eV, so levels may lie further from one edge or both than is given, and one just inside the true gap may be missed."]}, "run_times": {"this_property": ["Our DFT code, r²SCAN single point (8 atoms, 128 k-points): 3 s on 4 vCPUs (AMD EPYC 9R45).", "Our DFT code, HSE06 single point with band energies (8 atoms, 128 k-points, bands at 4 k-points): 19 s on 16 vCPUs (Intel Xeon).", "Our DFT code, r²SCAN single point with band energies (8 atoms, 300 k-points, bands at 4 k-points): 5 s on 4 vCPUs (Intel Xeon 6975P-C).", "Our DFT code, r²SCAN DFPT Γ-point phonons, permittivity and Born charges with their ground state (8 atoms, 300 k-points, further k-points of its own for the field's response): 28 s on 4 vCPUs (AMD EPYC 9R45).", "pydefect, finite-size charge corrections, 9 runs: 2 to 3 s each on 4 vCPUs, summing to 23 s.", "Its runs, timed or not, include those on the perfect crystal, and the semilocal search for the defect's structures."]}}